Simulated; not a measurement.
{"formula": "Cs2LiAs", "space_group": "Cmcm", "property": "spin–orbit splittings at the band edges", "method": {"name": "r²SCAN with spin–orbit coupling", "program": "dft", "known_error": "In our tests on 11 semiconductors with no atom heavier than tellurium, r²SCAN's split-off energies were typically 5% under the measured ones (in Carrier and Wei, arXiv:cond-mat/0403409), while its gaps are usually too narrow, and its spin splittings have had only one test against measurement (Sakano et al., arXiv:1205.3005)."}, "notes": ["The bands, and so the gap, were made self-consistent with spin–orbit coupling, with no atom moved.", "The crystal has an inversion, which with time reversal keeps every level twofold, so no band's spins are split.", "The remaining notes are on the crystal's structure and ground state.", "The gap in r²SCAN+rVV10 is typically 20 to 30% too narrow, by our tests."], "structure": {"cell": {"a": 11.195, "b": 8.088, "c": 6.437}, "sites": [["Cs", "8g", 0.167, 0.3591, 0.25], ["Li", "4a", 0, 0, 0], ["As", "4c", 0, 0.769, 0.25]], "relaxed_in": "r²SCAN+rVV10", "starting_structure": "a calculated one, made by putting other elements into a structure from the Materials Project or the Crystallography Open Database and relaxing it with the learned potential PET-OMat"}, "values": {"r²SCAN_gap_without_the_coupling_eV": 1.38, "r²SCAN_gap_with_the_coupling_eV": 1.38, "valence_top_at": "Γ", "conduction_bottom_at": "Γ", "valence_spin_splitting_meV": 0, "valence_spin_splitting_coefficient_α_eV_Å": 0, "conduction_spin_splitting_meV": 0, "conduction_spin_splitting_coefficient_α_eV_Å": 0}, "ground_state": {"method": "r²SCAN+rVV10", "program": "dft", "energy_above_hull_meV_per_atom": 0, "magnetic_order": "none"}, "notes_on_the_results": {"notes": ["Without the coupling, neither edge is a threefold level that lies clear of the other bands, so no split-off energy is given."]}, "run_times": {"this_property": ["r²SCAN single point, 2 runs (8 atoms): 16 s (36 k-points) and 29 s (144 k-points) on 4 vCPUs (Intel Xeon).", "r²SCAN single point with band energies, 3 runs (8 atoms, 36 k-points): from 5 s (bands at 14 k-points) to 23 s (bands at 55 k-points) on 4 vCPUs (Intel Xeon), summing to 41 s.", "r²SCAN+SOC single point with band energies (8 atoms, 36 k-points, with a search for the band edges over many further k-points): 6 s on 16 vCPUs (AMD EPYC).", "Together these used 7.3 vCPU-minutes."]}}